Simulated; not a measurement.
{"material": "Fd-3m LaPt₂(100) on I4/mmm NbPd₃(001)", "family": "joints between two conductors", "design": {"substrate": "NbPd3", "film": "LaPt2", "fit": 1}, "method": "One abrupt interface between two stoichiometric slabs in vacuum, at 0 K, with the film strained to the substrate. Indices are on the axes of each space group's standard setting. Each crystal was relaxed beforehand in r²SCAN+rVV10 in VASP. The learned potential PET-MAD ranked its faces and endings, and with D3 chose the arrangement, and but for magnetic metals and some other magnets set the film's thinning and inner displacements and each slab's far face, which DFT holds as they are. r²SCAN+rVV10 in our DFT code (PAW, 480 eV, dipole correction) relaxed up to 6 Å on each side of the interface, and the same atoms of each slab alone, for up to three pairs of endings. The values are those of the pair with the highest work of separation less the cost of its two cuts, which is the potential's less what the bare slabs gain in DFT.", "check_against_measurements": {"summary": "The works were compared with published values for 30 pairs. The 6 pairs of solid elements, whose values rest on estimated surface energies, were 0.27 J/m² off (root mean square), but the 24 of a metal on a carbide, nitride or boride, mostly measured as liquid drops and then raised by 28% (the median by which the solid metals' calculated surface energies exceed their liquids' measured surface tensions), were 1.3 J/m² too high on average, and their differences hardly beat predicting none (1.15 against 1.26 J/m²). The work functions of 41 faces, nearly all of elements, were 0.31 eV off, and 0.11 eV too low on average. Works between other compounds, and the distance, are unchecked. About a fifth of the library was added after this comparison: most of its magnets, ordered alloys and semimetals, every crystal of over 24 atoms, and those with Pr, Nd or a noble gas.", "properties": {"work of separation": {"bar": "missed, with an error in a change of 1.18 J/m², against a bar of 0.45 and 1.44 for predicting no change", "least_change_taken_as_resolved": "1.45 J/m²"}, "contact potential": {"bar": "missed, with an error in a change of 0.41 eV, against a bar of 0.30 and 0.82 for predicting no change", "least_change_taken_as_resolved": "0.45 eV"}}}, "warnings": ["Nothing tests how far the two crystals would react in time, or whether this interface could be grown. Other faces, endings or oxygen contents can give very different values."], "substrate": {"formula": "NbPd3", "space_group": "I4/mmm", "lattice_lengths_A": [3.896, 3.896, 7.995], "face": "(001)", "cells_in_the_ending": 1, "outer_planes_before_relaxing": "NbPd, Pd₂ at 2.0 Å", "on_the_relaxed_bare_face": "each element's outermost atom lies at a depth of 0.0 Å for Pd and 0.0 Å for Nb", "bare_work_function_eV": 4.78}, "film": {"formula": "LaPt2", "space_group": "Fd-3m", "lattice_lengths_A": [7.801, 7.801, 7.801], "face": "(100)", "cells_in_the_ending": 1, "outer_planes_before_relaxing": "Pt₂, La at 1.0 Å, Pt₂ at 2.0 Å, La at 2.9 Å", "on_the_relaxed_bare_face": "each element's outermost atom lies at a depth of 0.0 Å for Pt and 0.3 Å for La", "note": "The lattice lengths are the unstrained crystal's, and the bare levels the strained film's.", "bare_work_function_eV": 3.97}, "fit": "1 cell of LaPt₂(100) on 2 of NbPd₃(001), with [01-1] along [110], in 30.4 Å² and 42 atoms; the film is strained by −0.1% and −0.1% in the plane and +0.3% along its normal", "values": {"work_of_separation_J_per_m2": 4.04, "shortest_distance_across_A": 2.7, "contact_potential_eV": -0.81}, "standard_errors": {}, "definitions": {"work_of_separation_J_per_m2": "The energy to part the interface into two relaxed slabs, with the film still strained.", "shortest_distance_across_A": "The shortest distance between an atom of the substrate and one of the film.", "contact_potential_eV": "The film's work function less the substrate's, on the bare faces that join."}, "search": ["the learned potential PET-MAD, with D3's dispersion, relaxed 48 placings of 6 pairs of endings, and has a work of separation of 4.25 J/m² for this one", "NbPd₃ ends, before relaxing and in one cell of its face, in NbPd, Pd₂ at 2.0 Å", "LaPt₂ ends, before relaxing and in one cell of its face, in Pt₂, La at 1.0 Å, Pt₂ at 2.0 Å, La at 2.9 Å"], "other_endings": ["in the same DFT with LaPt₂ ending in La, Pt₂ at 1.0 Å, La at 2.0 Å, Pt₂ at 2.9 Å, which ranks 0.88 J/m² behind: contact potential −2.11 eV and work of separation 3.11 J/m², with a bare work function of 2.67 eV for LaPt₂ and La–Pd nearest across (its joined cell's furthest atom, of Pd, moved 0.56 Å)", "in the same DFT with LaPt₂ ending in Pt, La at 1.0 Å, Pt₂ at 2.0 Å, La at 2.9 Å (the cut goes through a plane of Pt₂, and leaves it partly filled, with Pt), which ranks 0.91 J/m² behind: contact potential −1.31 eV and work of separation 3.17 J/m², with a bare work function of 3.47 eV for LaPt₂ and Pt–Nb nearest across (its joined cell's furthest atom, of Pd, moved 0.94 Å)"], "bonding": "shortest distance across 2.70 Å (Pt–Nb, the film's atom first); contacts within 1.17 times their covalent radii and 0.7 Å of both atoms' shortest: Pt–Nb 13.2 per nm² at 2.70 Å, Pt–Pd 13.2 per nm² at 2.76–2.84 Å, La–Pd 3.3 per nm² at 2.91 Å, La–Nb 3.3 per nm² at 3.31 Å", "structure": {"cell_A": [[3.896, 3.896, 0.0], [-3.896, 3.896, 0.0], [0.0, 0.0, 35.84]], "symbols": "Pd Pd Nb Pd Pd Pd Nb Pd Pd Pd Nb Pd Pd Pd Nb Pd Pd Pd Nb Pd Pd Pd Nb Pd La Pt Pt La Pt Pt La Pt Pt La Pt Pt La Pt Pt La Pt Pt", "substrate_atoms": 24, "positions_from_the_learned_potential_A": [[-1.95, 3.9, 6.7], [0.0, 1.95, 6.7], [0.0, 0.0, 8.55], [1.95, 1.95, 8.57], [0.0, 1.95, 10.57], [-1.95, 3.9, 10.57], [1.93, 1.96, 12.55], [-3.89, 3.89, 12.55], [-1.97, 3.88, 14.56], [-0.0, 1.94, 14.56], [0.1, 7.69, 16.6], [1.83, 2.07, 16.64], [1.95, 3.9, 6.7], [0.0, 5.85, 6.7], [0.0, 3.9, 8.55], [-1.95, 1.95, 8.57], [0.0, 5.84, 10.57], [1.95, 3.9, 10.57], [-1.93, 1.93, 12.55], [-0.01, 3.91, 12.57], [1.96, 3.9, 14.56], [0.02, 5.86, 14.56], [-0.12, 4.01, 16.45], [2.19, 5.6, 16.74], [-0.98, 4.87, 29.14], [1.99, 5.8, 28.19], [-0.03, 0.04, 28.2], [0.97, 2.92, 27.24], [-1.94, 3.9, 26.31], [-0.02, 5.83, 26.32], [2.92, 4.87, 25.3], [-1.94, 5.84, 24.33], [0.01, 3.89, 24.34], [0.98, 6.81, 23.32], [1.94, 3.89, 22.39], [-0.01, 1.95, 22.4], [-0.96, 4.85, 21.38], [1.98, 5.81, 20.44], [0.03, 7.76, 20.52], [1.03, 2.86, 19.32], [-1.89, 3.83, 18.49], [0.07, 5.78, 18.48]], "relaxed_positions_A": [[-1.95, 3.9, 6.7], [0.0, 1.95, 6.7], [0.0, 0.0, 8.55], [1.95, 1.95, 8.57], [0.0, 1.95, 10.57], [-1.95, 3.9, 10.57], [1.94, 1.96, 12.55], [-3.89, 3.89, 12.55], [-1.96, 3.88, 14.56], [-0.01, 1.94, 14.55], [0.12, 7.67, 16.53], [1.81, 2.08, 16.62], [1.95, 3.9, 6.7], [0.0, 5.85, 6.7], [0.0, 3.9, 8.55], [-1.95, 1.95, 8.57], [0.0, 5.84, 10.57], [1.95, 3.9, 10.57], [-1.93, 1.93, 12.54], [-0.01, 3.9, 12.56], [1.95, 3.9, 14.55], [0.02, 5.85, 14.56], [-0.12, 4.02, 16.45], [2.24, 5.56, 16.79], [-0.97, 4.86, 29.11], [1.99, 5.79, 28.16], [-0.02, 0.03, 28.16], [0.98, 2.91, 27.21], [-1.93, 3.89, 26.28], [-0.01, 5.82, 26.29], [2.93, 4.86, 25.27], [-1.94, 5.83, 24.3], [0.01, 3.88, 24.31], [0.98, 6.81, 23.29], [1.94, 3.9, 22.38], [-0.0, 1.95, 22.38], [-0.96, 4.85, 21.37], [1.96, 5.83, 20.44], [0.01, 7.78, 20.47], [1.05, 2.85, 19.32], [-1.91, 3.83, 18.47], [0.06, 5.8, 18.47]], "largest_force_eV_per_A": 0.017}, "run_times": ["structure search with the learned potential PET-MAD and D3 (42 atoms): 133 s on 16 vCPUs (AMD EPYC).", "r²SCAN+rVV10 relaxation of a slab in our DFT code, 7 runs (18 to 42 atoms): 26 to 157 s each on 16 vCPUs (AMD EPYC, Intel Xeon).", "r²SCAN+rVV10 single point of a slab in our DFT code, 7 runs (18 to 42 atoms): 19 to 106 s each on 16 vCPUs (AMD EPYC)."]}